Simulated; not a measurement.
{"formula": "TaV3Mo6", "space_group": "P-1", "property": "relaxed structure and formation energy", "method": {"name": "r²SCAN", "program": "dft", "known_error": "On alloys and other crystals with few anions or none in our tests, it missed measured formation enthalpies by 0.05 eV per atom and volumes by 1.5% on average. Its competing phases and elements may have used any of our builds. Put on one zero, their energies agreed within 0.13 meV per atom in nine of ten, but about one magnetic run in fifty ended in another state."}, "notes": ["A learned potential took the relaxation's first steps, and DFT finished it. No distortion of lower symmetry was looked for, except any that an order of spins or orbitals brings, so the crystal may be unstable against one.", "The values with spin–orbit coupling rest on a further run, with no atom moved. All the others leave it out.", "The hull is built from a list of measured and predicted phases of these elements, in the same method. Most of those were relaxed by a learned potential and then loosely by DFT, which in a few left the potential's cell as it was.", "In our tests the cohesive energies of 22 transition metals missed by 0.4 eV per atom on average, and a compound carries its elements' errors in proportion.", "The states at the Fermi level are averaged over about 0.1 eV.", "A label such as V1 counts that element's sites, in the structure's order.", "The formation energy is relative to bcc Ta, bcc V and bcc Mo.", "Our list of phases has no other structure of this formula, so none was compared."], "structure": {"cell": {"a": 2.737, "b": 8.755, "c": 12.648, "alpha": 89.62, "beta": 85.76, "gamma": 89.74}, "sites": [["Ta", "2i", 0.1494, 0.1312, 0.0528], ["V", "2i", 0.2533, 0.3756, 0.7477], ["V", "2i", 0.3475, 0.1245, 0.4504], ["V", "2i", 0.445, 0.383, 0.1534], ["Mo", "2i", 0.0445, 0.3783, 0.3499], ["Mo", "2i", 0.0485, 0.8761, 0.3547], ["Mo", "2i", 0.1514, 0.6195, 0.0535], ["Mo", "2i", 0.2565, 0.8702, 0.7445], ["Mo", "2i", 0.346, 0.6276, 0.4503], ["Mo", "2i", 0.4447, 0.8707, 0.1557]], "relaxed_in": "r²SCAN", "before_relaxation": {"source": "a calculated one from the Alexandria database", "space_group": "P-1", "cell": {"a": 2.754, "b": 8.792, "c": 12.724, "alpha": 89.74, "beta": 85.71, "gamma": 89.85}, "sites": [["Ta", "2i", 0.1499, 0.131, 0.0528], ["V", "2i", 0.2512, 0.3757, 0.7477], ["V", "2i", 0.3478, 0.1246, 0.4503], ["V", "2i", 0.4476, 0.3826, 0.1534], ["Mo", "2i", 0.0465, 0.3781, 0.35], ["Mo", "2i", 0.0489, 0.8759, 0.3546], ["Mo", "2i", 0.1514, 0.6198, 0.0535], ["Mo", "2i", 0.2554, 0.8704, 0.7447], ["Mo", "2i", 0.3473, 0.6275, 0.4501], ["Mo", "2i", 0.4458, 0.8707, 0.1554]]}}, "values": {"formation_energy_eV_per_atom": -0.095, "energy_above_hull_meV_per_atom": 58, "cohesive_energy_eV_per_atom": 5.67, "band_gap_eV": 0.0, "states_at_fermi_level_per_eV_per_atom": 0.6, "unenhanced_sommerfeld_coefficient_mJ_per_K2_per_mol_of_atoms": 1.42, "density_g_per_cm3": 9.99, "volume_Å3_per_atom": 15.11, "magnetic_order": "none", "formation_energy_with_spin_orbit_eV_per_atom": -0.095, "band_gap_with_spin_orbit_eV": 0.0, "states_at_fermi_level_with_spin_orbit_per_eV_per_atom": 0.6, "dimensions_of_bonding": 3, "is_polar": false, "nearest_neighbours_Å": {"V–Mo": 2.58, "V–V": 2.63, "Mo–Mo": 2.64, "Ta–V": 2.71}, "neighbours": {"Ta": "2 V at 2.71 and 3.14 Å, 8 Mo (4 at 2.71 to 2.78 and 4 at 3.14 to 3.20 Å) and 4 Ta (2 at 2.74, 1 at 2.82 and 1 at 3.22 Å)", "V1": "4 V (1 at 2.63, 2 at 2.74 and 1 at 3.05 Å) and 10 Mo (5 at 2.63 to 2.73 and 5 at 3.07 to 3.13 Å)", "V2": "10 Mo (5 at 2.62 to 2.71 and 5 at 3.07 to 3.14 Å) and 4 V (1 at 2.67, 2 at 2.74 and 1 at 3.10 Å)", "V3": "8 Mo at 2.58 to 3.19 Å, 4 V (1 at 2.63, 2 at 2.74 and 1 at 3.05 Å) and 2 Ta at 2.71 and 3.14 Å", "Mo1 and Mo2": "6 V (3 at 2.62 to 2.73 and 3 at 3.07 to 3.14 Å) and 8 Mo (5 at 2.64 to 2.74 and 3 at 3.08 to 3.13 Å)", "Mo3": "6 V at 2.58 to 3.19 Å, 6 Mo (4 at 2.67 to 2.74 and 2 at 3.08 to 3.14 Å) and 2 Ta at 2.71 and 3.14 Å", "Mo4": "4 V (2 at 2.62 to 2.71 and 2 at 3.07 to 3.15 Å), 8 Mo at 2.65 to 3.17 Å and 2 Ta at 2.72 and 3.14 Å", "Mo5": "10 Mo (6 at 2.64 to 2.74 and 4 at 3.09 to 3.13 Å) and 4 V (1 at 2.66, 1 at 2.68 and 2 at 3.09 Å)", "Mo6": "2 V at 2.63 and 3.07 Å, 8 Mo (5 at 2.67 to 2.76 and 3 at 3.11 to 3.17 Å) and 4 Ta (1 at 2.77, 1 at 2.78 and 2 at 3.20 Å)"}, "lowest_mixture_of_other_formulas": [{"formula": "V2Mo3", "space_group": "R-3m", "share_of_atoms": 0.75, "formation_energy_eV_per_atom": -0.137, "structure_is_from": "Alexandria"}, {"formula": "Ta2Mo3", "space_group": "I4/mmm", "share_of_atoms": 0.25, "formation_energy_eV_per_atom": -0.199, "structure_is_from": "Alexandria"}], "energy_above_that_mixture_meV_per_atom": 58}, "notes_on_the_results": {"notes": ["No lower state came from starting with parallel or opposed spins."]}, "run_times": {"relaxation_and_ground_state": ["The learned potential PET-OMat, first guess at the structure, which DFT may not use (20 atoms): 9 s on 4 vCPUs (AMD EPYC).", "r²SCAN single point, 13 runs: from 13 s (20 atoms, 112 k-points, light settings) to 2.0 min (40 atoms, 60 k-points, spin-polarised, light settings) on 16 vCPUs (Intel Xeon), summing to 10 min.", "r²SCAN relaxation, 2 runs (20 atoms): 39 s (132 k-points, 4 steps) and 83 s (288 k-points, 5 steps) on 16 vCPUs (Intel Xeon).", "r²SCAN single point with band energies (20 atoms, 168 k-points, bands at 394 k-points): 88 s on 16 vCPUs (Intel Xeon).", "r²SCAN single point with density of states (20 atoms, 72 k-points, 576-point k-mesh for the density of states): 48 s on 16 vCPUs (Intel Xeon).", "r²SCAN+SOC single point with density of states (20 atoms, 72 k-points, 576-point k-mesh for the density of states): 3.4 min on 16 vCPUs (Intel Xeon).", "Together these used 4.8 vCPU-hours."]}}